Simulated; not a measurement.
{"formula": "Fe3Ge2", "space_group": "P-6m2", "property": "magnetocrystalline anisotropy and orbital moments", "method": {"name": "r²SCAN with spin–orbit coupling, in the projected form, by second variation, summed by tetrahedra", "program": "dft", "known_error": "On 20 ferromagnetic metals in our tests, given their measured structures and orders, it had the measured easy direction for 16 and the anisotropy constant within a factor of two for 10, but another order can reverse its sign. r²SCAN has no unique form for spins that can tilt. On 60 random magnets with small cells, in the DFT code but with smearing, older PAW data and coarser k-meshes, the spin–orbit part in its multicollinear form, which we trust less, differed from the projected form's by a median of 21%, and had the other sign for 6. In the projected form, second variation came within 10% of self-consistent runs for 56 of the 58 of those that had both."}, "notes": ["The anisotropy is for 0 K, and includes the dipolar energy. We haven't tested the orbital moments against measurements.", "An element's sites are numbered as they come in the structure.", "The remaining notes are on the crystal's structure and ground state.", "r²SCAN puts the magnetic metals Cr, Fe and Co too low in energy beside many of their compounds, so one that has been made can seem unstable, most of all where that element is among its competing phases.", "r²SCAN can give a metal moments that are too large, or that the real one lacks, and can choose the wrong order."], "structure": {"cell": {"a": 4.003, "c": 4.955}, "sites": [["Fe", "1a", 0, 0, 0], ["Fe", "2h", "1/3", "2/3", 0.2565], ["Ge", "1b", 0, 0, 0.5], ["Ge", "1e", "2/3", "1/3", 0]], "relaxed_in": "r²SCAN", "starting_structure": "a calculated one from the Alexandria database"}, "values": {"anisotropy_constant_MJ_per_m3": -0.21, "anisotropy_energy_meV_per_magnetic_atom": -0.031, "easy_plane_at_right_angles_to": "c", "direction_is_clear_of_the_k_point_error": true, "field_that_turns_it_out_of_the_plane_T": 0.46, "spin_magnetisation_T": 1.18, "orbital_moments_μB": {"spins along c": {"Fe1": 0.053, "Fe2": 0.061, "Ge1": 0.001, "Ge2": -0.003}, "spins along a": {"Fe1": 0.051, "Fe2": 0.07, "Ge1": -0.002, "Ge2": -0.001}}}, "measured": ["Measured on Fe1.5Ge (alloy, Ni2In type, P63/mmc): saturation moment per atom 0.84 μB."], "ground_state": {"method": "r²SCAN", "program": "dft", "energy_above_hull_meV_per_atom": 94, "magnetic_order": "ferromagnetic"}, "notes_on_the_results": {"notes": ["Spin–orbit coupling is added to the collinear state by second variation. In r²SCAN the spin moments within atomic spheres are Fe1 2.02, Fe2 2.72, Ge1 −0.14, Ge2 −0.09 μB.", "The spins lie in the plane at right angles to c. Along c they cost 0.0306 meV per magnetic atom more, so K = −0.214 MJ/m³, to within about 0.056 from the k-points and how they are summed.", "In meV per magnetic atom, the energy along a less that along c is made of −0.051 from spin–orbit coupling in second variation with smearing, −0.005 from removing the smearing and +0.025 from the dipolar fields between the atoms (without a sample's shape). Half the change in each element's spin–orbit energy is Fe −0.040, Ge −0.010. That splits what two elements cause together equally between them, and would add up to the first part if second order were exact.", "Orbital moments are means over a site's atoms, projected on orthogonalised (Löwdin) atomic orbitals, in second variation, and positive where parallel to the atom's spin.", "As a magnet it has no easy axis, and so no magnetic hardness.", "The dipolar part is summed over the spin density of the run without spin–orbit coupling. It leaves out each atom's field on itself, taking an atom to be all the points that lie nearest to it. With touching spheres as the atoms, it would be +0.024 meV per magnetic atom, in place of +0.025.", "In its projected form, r²SCAN sees the spin density only along the direction that is being tested, so a tilt of the spins away from that direction has no exchange field.", "The finest k-mesh has 17,496 points. The directions' energies are summed on it by tetrahedra, which have no smearing but converge more slowly with the k-mesh. The density, the spin and orbital moments and the elements' shares have a Gaussian smearing of 0.1 eV. The PAW data and the cutoff, of 561 eV, are the defaults of the DFT code.", "The remaining notes are on the crystal's structure and ground state.", "Another structure of this formula, one built by analogy with a form of Fe₃Sn₂, in space group R-3m, lies 70 meV per atom below the crystal."]}, "run_times": {"this_property": ["r²SCAN single point (5 atoms, 648 k-points, spin-polarised): 11 s on 4 vCPUs (Intel Xeon).", "NumPy and SciPy, dipolar sum over the spin density: 2 s on 4 vCPUs (Intel Xeon).", "r²SCAN single point with force-theorem magnetic anisotropy, continued from the converged state, 2 runs (5 atoms, 648 k-points, spin-polarised): 75 s (5,184-point k-mesh for the non-self-consistent bands) and 2.7 min (17,496-point k-mesh for the non-self-consistent bands) on 4 vCPUs (Intel Xeon).", "Together these used 17 vCPU-minutes."]}}